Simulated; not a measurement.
{"formula": "Ca2ScSbO6", "space_group": "P2_1/c", "property": "point defect", "of": {"defect": "Fe on Sc's site"}, "method": {"name": "r²SCAN supercell at one k-point, searched from several starting structures in PBEsol, relaxed in VASP, given its energies by single points in our DFT code, corrected for its size, and set against HSE06's band edges", "program": "VASP 6.6.1 for the supercells' structures, with our DFT code for their energies, our DFT code for the band edges and the permittivity, and pydefect 0.10.1 for the correction", "known_error": "Twenty-nine levels of Ti to Cu, nearly all in tetrahedral semiconductors, were 0.2 eV from measured ones on average, but both in gaps of over 3.5 eV were 0.8 too high; formation energies were 0.5 eV off for Schottky and Frenkel pairs, nearly all in halides, and a like calculation of neutral oxygen vacancies was 0.8 eV off. All those tests but the oxygen vacancies' had VASP's energies for the supercells, and not our DFT code's. The cells weren't relaxed again in our DFT code, which would usually change the energies only slightly. A capture's relaxation and emission peak are more sensitive to that."}, "notes": ["Charges from +3 to −3 were calculated, in a supercell of 80 atoms whose images lie 11.0 Å apart. There, at one mean-value k-point, away from Γ, VASP relaxed 37 defect structures with PBEsol, and then, with r²SCAN, the best at each charge that the defect held. A relaxation stops, often at its first step in the second functional, once it is predicted to gain under 4 meV more in the first or 8 meV in the second, and that gain is counted. One that runs out of steps may have up to 50 meV left. The size correction (after Kumagai and Oba) uses a static permittivity of 16 to 21 by axis.", "The remaining notes are on the crystal's structure and ground state.", "The gap in r²SCAN is typically 20 to 30% too narrow, by our tests."], "caution": "Some of these results are doubtful; see the notes after them.", "structure": {"cell": {"a": 5.49, "b": 5.643, "c": 9.582, "beta": 124.96}, "sites": [["Ca", "4e", 0.2624, 0.05, 0.7497], ["Sc", "2a", 0, 0, 0], ["Sb", "2d", 0.5, 0, 0.5], ["O", "4e", 0.1615, 0.0329, 0.2574], ["O", "4e", 0.2583, 0.6974, 0.049], ["O", "4e", 0.3582, 0.211, 0.0519]], "relaxed_in": "r²SCAN", "starting_structure": "a calculated one from the Materials Project"}, "values": {"host_band_gap_eV": 5.78, "stable_charges": [2, 1, 0, -1, -3], "further_charges_may_be_stable": true, "transition_levels": [{"charges": "+2/+1", "above_valence_band_eV": 1.33, "below_conduction_band_eV": 4.45}, {"charges": "+1/0", "above_valence_band_eV": 1.39, "below_conduction_band_eV": 4.39}, {"charges": "0/-1", "above_valence_band_eV": 3.93, "below_conduction_band_eV": 1.85}, {"charges": "-1/-3", "above_valence_band_eV": 5.19, "below_conduction_band_eV": 0.59}], "formation_energy_with_fermi_level_at_valence_band_top_eV": {"+2": -2.63, "+1": -1.3, "0": 0.09, "-1": 4.02, "-2": 9.62, "-3": 14.4}, "formation_energy_with_fermi_level_in_mid_gap_eV": 0.09, "growth_for_these_energies": {"favours_the_defect": "most", "chemical_potentials_from_elements_at_0_K_eV": {"Fe": -2.88, "Sc": -8.6}, "in_equilibrium_with": ["solid Ca₂FeSbO₆ from the Materials Project"]}, "unpaired_electrons": {"+2": 3, "+1": 4, "0": 5, "-1": 4, "-3": 4}, "capture_of_a_carrier": {"charge_before": -1, "captures": "hole", "zero_phonon_line_eV": 3.93, "relaxation_energy_eV": 0.84, "mean_phonon_energy_meV": 76, "huang_rhys_factor": 11.0, "classical_barrier_to_nonradiative_capture_eV": 2.85, "emission_peak_if_radiative_eV": 3.09, "emission_width_at_300_K_eV": 0.63}}, "ground_state": {"method": "r²SCAN", "program": "our DFT code", "energy_above_hull_meV_per_atom": 0, "magnetic_order": "none"}, "notes_on_the_results": {"notes": ["Aligned by the mean electrostatic potential, HSE06's valence-band top lies 0.78 eV below r²SCAN's, and its conduction-band bottom 0.46 eV above r²SCAN's, whose gap is 4.54 eV with the supercell's settings. These values leave out spin–orbit coupling, which hardly changes the ground state's gap. Unless it is said below, a deep level stays put while those edges move, so its depth changes by that edge's shift.", "The formation energies and levels are from single points in our DFT code with r²SCAN, at the same k-point, on the structures that VASP relaxed: the perfect cell's and the defect's at charges of +3, +2, +1, 0, −1, −2 and −3. The elements' energies are our DFT code's too, as the chemical potentials are. The structures, the spins, the orbitals that decide which states count and the relaxation that follows a capture are VASP's. So are r²SCAN's own gap and band edges above, and the energy by which the perfect crystal traps a carrier, which therefore compares only roughly with the energies here.", "The level (−1/−3) takes more than one electron at once (negative U), and there the charge −2 lies 0.41 eV higher.", "At a charge of −1, with four unpaired electrons and 92% of the atoms' spin on one Fe, it has 6 O at 2.11 Å, where Sc had 6 O at 2.10 Å. At a charge of 0, with five unpaired electrons and 85% of the atoms' spin on one Fe, it has 6 O at 2.05 Å, where Sc had 6 O at 2.10 Å. At a charge of +1, with four unpaired electrons and 87% of the atoms' spin on one Fe, it has 6 O at 1.89 to 2.06 Å, where Sc had 6 O at 2.10 Å. At a charge of −3, with four unpaired electrons and 91% of the atoms' spin on one Fe, it has 6 O at 1.93 to 2.17 Å, where Sc had 6 O at 2.10 Å. At a charge of +2, with three unpaired electrons and 89% of the atoms' spin on one Fe, it has 6 O at 1.92 Å, where Sc had 6 O at 2.10 Å.", "At a charge of −1 the defect can capture a hole from the valence-band top, which frees 3.93 eV. The atoms then move, by 1.2 amu^½ Å in mass-weighted distance, and give 0.84 eV to phonons, so the emission peaks at 3.09 eV. Of that relaxation, 0.39 eV is the correction for the cell's size, mostly for the ions' polarisation beyond it. The motion and its forces are only those within the cell. By the forces that set off that motion, the phonons' mean energy is 76 meV, and so the Huang–Rhys factor is 11. That makes the band 0.60 eV wide at half its height in the cold, and 0.63 eV at 300 K. The two states' parabolas cross 2.8 eV up, which is the classical barrier to capture without light. Any error in HSE06's gap passes into these energies. Stiff modes rule the phonons' mean energy, so the Huang–Rhys factor is a lower bound. This isn't the light of a transition within Fe's own d or f shells, which wasn't calculated. The hole is taken from its band's edge, though by this method it first traps itself in this crystal, by 0.64 eV, which would lower the zero-phonon line by as much. In our tests in GaN, this method's emission peaks were 0.15 to 0.9 eV too low.", "Where Fe has a partly filled d or f shell, its levels are less sure, since r²SCAN misplaces such a shell. At a charge of +3 a state with two unpaired electrons lay lowest in PBEsol, but had some of its charge in a band. So the one that was kept, with no unpaired electrons, may be an excited state, and that charge more stable than it seems.", "With the Fermi level at the valence-band top, the formation energy is −1.19 eV at a charge of +3. By these runs that charge is never stable, and in a larger cell the defect may not keep it.", "O₂ is taken as no richer than at 1000 K and 1 bar, and all else is at 0 K. With the Fermi level less than 1.32 eV above the valence-band top, or less than 1.76 eV below the conduction-band bottom, its energy is below zero, so it would form until it had pushed the Fermi level back.", "By this method, the last electron at a charge of −3 is bound hardly more deeply, if at all, than one that traps itself in the perfect crystal, which gains 0.60 eV with its self-interaction avoided. So it may belong or pass to the host, and that charge may not be stable. The charge +1 is stable by only 0.03 eV, which is within this method's error, so it may not be stable at all. Only the nearest neighbours are listed, so longer bonds may be left out. HSE06 often makes so wide a gap too narrow, by a few tenths of an eV or, in the widest, by over 2 eV, so levels may lie further from one edge or both than is given, and one just inside the true gap may be missed. The edges' error also passes into the formation energies of charged states, and of those with a shallow or localised carrier."]}, "run_times": {"this_property": ["Our DFT code, r²SCAN single point, 9 runs: from 13 s (20 atoms, 36 k-points) to 2.4 min (80 atoms, 1 k-point, spin-polarised, charged cell) on 4 vCPUs, summing to 13 min.", "Our DFT code, HSE06 single point with band energies (20 atoms, 24 k-points, bands at 1 k-point): 56 s on 16 vCPUs (AMD EPYC).", "Our DFT code, r²SCAN single point with band energies (20 atoms, 72 k-points, bands at 4 k-points): 20 s on 4 vCPUs (AMD EPYC).", "Our DFT code, r²SCAN DFPT Γ-point phonons, permittivity and Born charges with their ground state (20 atoms, 36 k-points, further k-points of its own for the field's response): 42 s on 16 vCPUs (AMD EPYC).", "pydefect, finite-size charge corrections, 41 runs: 2 to 4 s each on 4 vCPUs, summing to 1.7 min.", "Its runs, timed or not, include those on the perfect crystal, and any on an element, but not those behind its hull of competing phases."]}}